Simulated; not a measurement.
{"material": "amorphous SiO₂/largely crystalline HfO₂ with an oxide layer of 75% Li and 25% Sc", "family": "dipole layers between amorphous silica and largely crystalline hafnia", "design": {"dopant": "Li", "codopant": "Sc", "share": 25}, "added_cations_1e14_per_cm2": {"Li": 5.44, "Sc": 1.81}, "method": "Learned potentials made this structure. NEP89 quenched the two films, and PET-MAD relaxed them, and then, with every mass set to 25 u, melted the middle of the stack at 5000 K, held it at 3200 K for 4.5 ps, cooled it to 1400 K in 9 ps and then to 100 K, and relaxed it. r²SCAN at 500 eV (PAW, Γ point, dipole correction) then relaxed it for up to 12 steps, towards 0.12 eV/Å. Atoms tagged 0 stayed where the potentials put them, and those tagged 2 moved as one body. The undoped stacks' and crystalline oxides' values were calculated beforehand in the DFT code, with the same PAW files. A threshold shift is the vacuum step of a blank, which is the same stack with a layer of HfO₂, less this stack's.", "check_against_measurements": "This method missed its check: for six elements, differences between mean shifts were 0.32 V off, where 0.25 was allowed and predicting no change gives 0.44. That supports a large change's direction, and not its size. The other quantities are unchecked. No measured shift was compared for Li. Measured with Sc alone, in other stacks: −0.05 V for a whole film of its oxide, with fixed charge taken out (Adachi et al., ECS Transactions 11(4), 157, 2007).", "limits": "There is no silicon channel, gate metal or fixed charge, and the layer was put at the interface by hand. The potentials have no explicit long-range electrostatics. PET-MAD's energies favour large dipoles more than r²SCAN's do, so it probably exaggerates differences between layers. The slab's free faces can set its gap. The melt's height is fixed by an assumed volume for each oxide, which the added thickness mostly repeats.", "note": "This is one small glass. Its step scatters from glass to glass by 0.6 to 1.2 V, depending on the layer, so only the mean of many is a prediction. A state's shares are as the DFT code divides it among the atoms, and another division would give other shares.", "zero_of_the_shifts": "The blank only adds HfO₂ to HfO₂, which should shift nothing, yet its vacuum step lies 0.26 ± 0.05 V from that of the stack with no layer, for an unknown cause. So the zero of these shifts is unsure by about that much, and those from the blank were mostly more negative than the measured ones.", "threshold_shift_of_all_cells_V": {"mean": -0.676, "standard_error": 0.066, "cells": 127, "mean_from_the_stack_with_no_layer": -0.414}, "r2SCAN": {"vacuum_step_hafnia_less_silica_eV": -0.782, "slab_gap_eV": 4.52, "highest_filled_state_shares": {"O": 0.95, "Si": 0.0, "Hf": 0.04, "Li": 0.01, "Sc": 0.0}, "lowest_empty_state_shares": {"O": 0.39, "Si": 0.0, "Hf": 0.6, "Li": 0.0, "Sc": 0.0}, "threshold_shift_V": -0.845, "largest_force_left_eV_per_angstrom": 0.11, "dopants": {"Li": {"effective_coordination_number": 3.25, "oxygen_bond_angstrom": 1.963, "share_of_its_oxygens_on_Si": 0.6, "share_of_its_oxygens_on_Hf": 0.6}, "Sc": {"effective_coordination_number": 3.71, "oxygen_bond_angstrom": 1.976, "share_of_its_oxygens_on_Si": 1.0, "share_of_its_oxygens_on_Hf": 0.12}}, "Si_O_Si_bridges": 41, "oxygens_on_one_Si": 14, "O_O_bonds": 0}, "structure_from_the_learned_potentials": {"cell_angstrom": [10.5, 10.5, 28.0], "elements": "O O O Si O Si Si Si O O O O O O Si O Si Si O O O O O O Si O Si O O Si Si Si O Si O O O Si Si O O O O O O O O Si O O O Si O Si O O O O O O Si O Si O Si O Si O Si O Si O O O O O O O Hf O O O O O O Hf Hf Hf O Hf O Hf O O Hf O O O O O O O O O O Hf O O Hf O O O O Hf O Hf Hf O O O O Hf O Hf O O Hf O O O Hf Hf O O Hf Hf Hf Hf O Hf Hf O O Hf O O Li Sc Li Li Li Li O O O O Li Sc", "tags": "10100011111111100111100011000101010111110011101110101110000000100111000011211211212212221111122212121121122211221111222221211221111121222221222111111111111111", "positions_angstrom": [[5.44, 5.14, 10.027], [4.009, 0.845, 5.946], [1.204, 3.241, 12.101], [4.506, 9.771, 6.061], [3.148, 3.468, 6.414], [2.521, 4.906, 7.01], [3.851, 5.073, 9.868], [9.261, 2.961, 9.418], [5.739, 0.214, 12.615], [5.743, 5.954, 17.132], [9.552, 4.895, 12.522], [0.977, 9.501, 14.194], [3.262, 6.276, 10.79], [8.956, 8.957, 13.379], [4.854, 10.187, 13.85], [4.399, 2.02, 8.306], [7.486, 9.611, 6.253], [3.982, 2.15, 9.908], [3.421, 9.352, 16.937], [2.629, 1.346, 10.489], [7.792, 0.565, 11.108], [7.993, 0.663, 6.112], [10.472, 0.589, 6.496], [8.596, 8.468, 5.838], [6.209, 0.462, 11.079], [5.594, 7.305, 11.691], [9.773, 7.464, 6.394], [3.448, 8.718, 5.35], [9.188, 4.302, 8.524], [1.154, 1.982, 11.046], [3.411, 1.947, 7.009], [6.986, 4.844, 14.579], [0.634, 7.739, 5.505], [0.674, 4.786, 12.237], [2.069, 1.305, 7.667], [0.515, 0.644, 11.669], [1.851, 8.169, 12.078], [9.986, 8.949, 14.644], [1.825, 7.008, 10.913], [8.374, 3.34, 10.733], [2.666, 6.396, 6.302], [0.243, 10.16, 8.892], [9.545, 8.53, 10.495], [3.455, 3.608, 10.379], [0.795, 5.757, 10.913], [9.349, 5.873, 6.322], [5.737, 9.823, 10.006], [2.26, 8.754, 13.564], [1.524, 7.98, 9.662], [8.902, 1.745, 8.39], [5.338, 1.783, 10.674], [9.834, 4.478, 7.035], [7.639, 5.937, 10.86], [8.119, 4.619, 11.724], [0.29, 2.612, 9.834], [1.863, 9.152, 7.19], [10.144, 7.732, 7.971], [6.03, 9.548, 5.48], [9.42, 3.087, 6.23], [0.948, 4.583, 7.184], [9.185, 1.55, 6.79], [3.348, 5.159, 8.368], [6.162, 6.55, 10.388], [7.209, 9.273, 7.816], [2.166, 7.961, 6.076], [7.154, 4.256, 12.996], [0.038, 8.57, 9.267], [6.707, 6.436, 14.313], [1.078, 0.036, 7.552], [4.611, 9.432, 7.659], [5.838, 8.989, 8.614], [5.655, 7.423, 9.002], [1.521, 5.564, 13.336], [5.644, 4.128, 15.169], [1.748, 4.135, 22.597], [3.441, 2.443, 16.794], [8.425, 0.382, 18.519], [4.187, 0.626, 22.647], [10.003, 0.548, 17.251], [8.379, 4.348, 18.316], [1.783, 2.388, 20.641], [0.764, 2.174, 16.914], [1.747, 0.634, 22.594], [7.0, 7.629, 22.598], [0.651, 0.67, 19.018], [5.624, 4.129, 21.124], [0.376, 4.131, 21.122], [8.293, 5.878, 22.222], [0.617, 4.037, 18.846], [7.36, 2.349, 18.455], [5.922, 9.312, 17.039], [1.861, 5.903, 18.533], [8.383, 4.711, 15.418], [4.19, 4.128, 22.648], [5.624, 0.627, 21.125], [9.437, 0.63, 22.65], [4.853, 0.714, 15.078], [1.785, 9.379, 20.64], [10.311, 7.37, 14.991], [9.44, 4.13, 22.648], [0.66, 9.377, 17.144], [0.716, 7.626, 19.09], [9.756, 2.382, 20.832], [5.963, 2.313, 17.033], [8.263, 7.604, 18.146], [8.291, 9.377, 22.223], [9.761, 9.383, 20.834], [4.508, 2.377, 20.834], [7.19, 9.287, 18.561], [3.186, 4.23, 18.57], [7.034, 5.88, 20.639], [9.759, 5.88, 20.828], [3.181, 7.558, 18.764], [4.752, 4.058, 17.202], [5.816, 7.659, 19.038], [9.945, 3.968, 16.903], [8.29, 2.379, 22.225], [4.509, 9.376, 20.832], [7.036, 9.374, 20.641], [6.999, 4.132, 22.595], [1.749, 7.628, 22.591], [4.613, 0.578, 17.213], [1.785, 5.876, 20.636], [1.463, 6.11, 15.309], [0.397, 5.957, 17.116], [4.51, 5.877, 20.832], [0.373, 0.633, 21.124], [5.902, 0.628, 18.947], [3.171, 0.672, 18.667], [5.908, 4.051, 18.932], [2.005, 9.357, 18.542], [2.073, 2.413, 18.495], [9.441, 7.628, 22.644], [8.765, 2.272, 16.949], [0.376, 7.629, 21.12], [5.628, 7.627, 21.125], [3.04, 5.877, 22.22], [3.039, 2.379, 22.223], [4.189, 7.627, 22.648], [7.2, 5.938, 18.545], [3.041, 9.376, 22.222], [7.033, 2.378, 20.642], [6.996, 0.628, 22.595], [4.533, 7.676, 17.348], [0.802, 4.228, 15.377], [2.948, 7.523, 14.358], [10.097, 7.694, 17.558], [5.0, 7.048, 13.496], [1.941, 2.727, 15.522], [5.911, 2.257, 15.074], [9.279, 5.939, 14.227], [2.101, 10.022, 11.07], [5.474, 8.756, 14.278], [9.22, 9.916, 15.697], [3.344, 9.918, 13.232], [3.083, 6.054, 16.634], [7.327, 8.38, 14.364], [9.311, 10.023, 11.723]]}, "structure_after_r2SCAN": {"cell_angstrom": [10.5, 10.5, 28.0], "elements": "O O O Si O Si Si Si O O O O O O Si O Si Si O O O O O O Si O Si O O Si Si Si O Si O O O Si Si O O O O O O O O Si O O O Si O Si O O O O O O Si O Si O Si O Si O Si O Si O O O O O O O Hf O O O O O O Hf Hf Hf O Hf O Hf O O Hf O O O O O O O O O O Hf O O Hf O O O O Hf O Hf Hf O O O O Hf O Hf O O Hf O O O Hf Hf O O Hf Hf Hf Hf O Hf Hf O O Hf O O Li Sc Li Li Li Li O O O O Li Sc", "tags": "10100011111111100111100011000101010111110011101110101110000000100111000011211211212212221111122212121121122211221111222221211221111121222221222111111111111111", "positions_angstrom": [[5.459, 5.11, 9.969], [4.009, 0.845, 5.946], [1.176, 3.162, 12.064], [4.506, 9.771, 6.061], [3.148, 3.468, 6.414], [2.521, 4.906, 7.01], [3.869, 5.048, 9.859], [9.288, 2.948, 9.403], [5.706, 0.169, 12.588], [5.836, 5.662, 17.096], [9.562, 4.865, 12.476], [1.022, 9.331, 14.221], [3.286, 6.246, 10.788], [9.016, 8.774, 13.377], [4.868, 10.03, 13.794], [4.399, 2.02, 8.306], [7.486, 9.611, 6.253], [4.004, 2.13, 9.913], [3.522, 9.061, 16.91], [2.656, 1.313, 10.487], [7.815, 0.508, 11.153], [7.993, 0.663, 6.112], [10.472, 0.589, 6.496], [8.596, 8.468, 5.838], [6.228, 0.438, 11.078], [5.655, 7.216, 11.68], [9.773, 7.464, 6.394], [3.448, 8.718, 5.35], [9.188, 4.302, 8.524], [1.153, 1.912, 11.01], [3.411, 1.947, 7.009], [7.019, 4.667, 14.545], [0.634, 7.739, 5.505], [0.676, 4.711, 12.184], [2.069, 1.305, 7.667], [0.536, 0.574, 11.658], [1.806, 8.046, 12.086], [10.044, 8.722, 14.647], [1.825, 6.938, 10.882], [8.404, 3.289, 10.716], [2.666, 6.396, 6.302], [0.243, 10.16, 8.892], [9.576, 8.494, 10.496], [3.479, 3.587, 10.383], [0.824, 5.662, 10.848], [9.349, 5.873, 6.322], [5.746, 9.816, 9.999], [2.286, 8.568, 13.567], [1.539, 7.935, 9.644], [8.902, 1.745, 8.39], [5.374, 1.768, 10.662], [9.834, 4.478, 7.035], [7.677, 5.887, 10.779], [8.136, 4.586, 11.674], [0.318, 2.564, 9.786], [1.863, 9.152, 7.19], [10.144, 7.732, 7.971], [6.03, 9.548, 5.48], [9.42, 3.087, 6.23], [0.948, 4.583, 7.184], [9.185, 1.55, 6.79], [3.348, 5.159, 8.368], [6.192, 6.509, 10.346], [7.209, 9.273, 7.816], [2.166, 7.961, 6.076], [7.152, 4.21, 12.917], [0.065, 8.565, 9.268], [6.729, 6.28, 14.37], [1.078, 0.036, 7.552], [4.611, 9.432, 7.659], [5.838, 8.989, 8.614], [5.655, 7.423, 9.002], [1.552, 5.445, 13.282], [5.699, 3.894, 15.105], [1.861, 3.831, 22.539], [3.528, 2.166, 16.767], [8.517, 0.107, 18.482], [4.3, 0.322, 22.589], [10.092, 0.28, 17.224], [8.484, 4.073, 18.241], [1.896, 2.084, 20.582], [0.861, 1.889, 16.847], [1.86, 0.33, 22.535], [7.113, 7.325, 22.54], [0.752, 0.383, 18.961], [5.738, 3.825, 21.066], [0.489, 3.827, 21.063], [8.406, 5.574, 22.163], [0.715, 3.745, 18.779], [7.454, 2.071, 18.392], [6.026, 9.018, 16.969], [1.954, 5.62, 18.478], [8.434, 4.484, 15.338], [4.303, 3.824, 22.59], [5.737, 0.323, 21.067], [9.55, 0.326, 22.591], [4.864, 0.502, 15.058], [1.898, 9.075, 20.581], [10.387, 7.149, 14.967], [9.553, 3.826, 22.589], [0.751, 9.096, 17.092], [0.812, 7.327, 19.026], [9.869, 2.078, 20.773], [6.064, 2.039, 16.969], [8.364, 7.313, 18.092], [8.404, 9.073, 22.165], [9.874, 9.079, 20.776], [4.621, 2.073, 20.776], [7.296, 8.998, 18.496], [3.286, 3.957, 18.529], [7.148, 5.576, 20.58], [9.872, 5.576, 20.77], [3.286, 7.253, 18.718], [4.838, 3.78, 17.164], [5.924, 7.377, 18.979], [10.056, 3.678, 16.838], [8.403, 2.075, 22.166], [4.622, 9.072, 20.773], [7.149, 9.07, 20.582], [7.112, 3.828, 22.536], [1.862, 7.324, 22.533], [4.707, 0.29, 17.181], [1.898, 5.572, 20.577], [1.541, 5.848, 15.276], [0.476, 5.677, 17.055], [4.623, 5.573, 20.773], [0.486, 0.329, 21.066], [5.999, 0.334, 18.884], [3.267, 0.387, 18.62], [6.016, 3.757, 18.881], [2.102, 9.064, 18.48], [2.172, 2.13, 18.434], [9.554, 7.324, 22.586], [8.86, 1.998, 16.895], [0.489, 7.325, 21.061], [5.741, 7.323, 21.066], [3.153, 5.573, 22.162], [3.152, 2.075, 22.164], [4.302, 7.323, 22.59], [7.305, 5.652, 18.491], [3.154, 9.072, 22.164], [7.146, 2.074, 20.583], [7.109, 0.324, 22.536], [4.635, 7.382, 17.308], [0.922, 3.956, 15.314], [3.016, 7.346, 14.328], [10.186, 7.41, 17.502], [5.051, 6.887, 13.471], [2.034, 2.41, 15.464], [5.973, 2.018, 15.038], [9.248, 5.84, 14.21], [2.202, 10.008, 11.273], [5.53, 8.612, 14.176], [9.243, 9.634, 15.723], [3.354, 9.745, 13.183], [3.178, 5.78, 16.561], [7.365, 8.244, 14.408], [9.329, 9.938, 11.768]]}, "run_times": ["melt and quench of 2 cells with the learned potential PET-MAD, 64 runs (158 atoms): 2,094 to 6,253 s each on 4 vCPUs (AMD EPYC, Intel Xeon).", "r²SCAN relaxation, 127 runs (158 atoms): 86 to 1,004 s each on 16 vCPUs (AMD EPYC, Intel Xeon).", "HSE06 single point, 4 runs (158 atoms): 359 to 595 s each on 16 vCPUs (AMD EPYC, Intel Xeon)."]}